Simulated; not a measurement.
{"formula": "NaSr2CmTi4O12", "space_group": "P-42m", "property": "relaxed structure and formation energy", "method": {"name": "r²SCAN", "program": "dft", "known_error": "On compounds of Pa to Cm in our tests, with or without rVV10, it missed over 50 measured formation enthalpies by 0.07 to 0.08 eV per atom and 147 volumes by 2.2% on average."}, "notes": ["One compound that might be among its lowest competing phases, Na₉Sr₂Cm₉Ti₂₀O₆₀ (structure by analogy, space group Pm, with 100 atoms in its primitive cell), went uncalculated, so the energy above the hull may be too low.", "DFT took every step of the relaxation. No distortion of lower symmetry was looked for, except any that an order of spins or orbitals brings, so the crystal may be unstable against one.", "The values with spin–orbit coupling rest on a further run, with no atom moved and the spins started along c. All the others leave it out. With Pa to Cm we haven't tested the coupling's effect on the formation energy against measurement, and it can differ much between functionals and between programs.", "The hull is built from a list of measured and predicted phases of these elements, in the same method. Most of those were relaxed by a learned potential and then loosely by DFT, which in a few left the potential's cell as it was.", "In our tests the cohesive energies of 22 transition metals missed by 0.4 eV per atom on average, and a compound carries its elements' errors in proportion.", "In our tests the cohesive energies of Th to Cm missed by up to 1 eV per atom.", "The density takes Cm's mass number as 247.", "A label such as Sr1 counts that element's sites, in the structure's order.", "Nearly all the compounds of Cm from which the hull is built are copies of like elements' compounds, so a missing competing phase is likelier than usual.", "Curium has no stable isotope, so this crystal is radioactive.", "The gap in r²SCAN is typically 20 to 30% too narrow, by our tests.", "With spin–orbit coupling a gap in r²SCAN is usually too narrow, so it needn't be nearer the real one than the gap without.", "r²SCAN can choose the wrong magnetic order, or give one to a crystal that really has none."], "caution": "Some of these results are doubtful; see the notes after them.", "values": {"formation_energy_eV_per_atom": -3.334, "energy_above_hull_meV_per_atom": 16, "cohesive_energy_eV_per_atom": 6.4, "band_gap_eV": 2.21, "gap_is_direct": false, "least_direct_gap_eV": 2.29, "density_g_per_cm3": 5.92, "volume_Å3_per_atom": 11.62, "magnetic_order": "ferromagnetic", "kind_of_order_is_decided_in_this_method": false, "net_moment_μB_per_formula_unit": 7.0, "formation_energy_with_spin_orbit_eV_per_atom": -3.329, "band_gap_with_spin_orbit_eV": 2.0, "dimensions_of_bonding": 3, "is_polar": false, "nearest_neighbours_Å": {"Ti–O": 1.93, "Cm–O": 2.45, "Na–O": 2.56, "Sr–O": 2.57}, "neighbours": {"Na": "12 O (4 at 2.56, 4 at 2.73 and 4 at 2.96 Å) [NaO₁₂ cuboctahedron]", "Sr1": "12 O (4 at 2.57, 4 at 2.73 and 4 at 2.94 Å) [SrO₁₂ cuboctahedron]", "Sr2": "12 O (4 at 2.57, 4 at 2.73 and 4 at 3.06 Å) [SrO₁₂ cuboctahedron]", "Cm": "12 O (4 at 2.45, 4 at 2.73 and 4 at 2.94 Å) [CmO₁₂ cuboctahedron]", "Ti": "6 O at 1.93 to 1.98 Å [TiO₆ octahedron]", "O1": "2 Ti at 1.93 Å (180° apart), 2 Na at 2.73 Å and 2 Cm at 2.73 Å", "O2": "2 Ti at 1.98 Å (180° apart) and 4 Sr at 2.73 Å", "O3": "2 Ti at 1.95 Å (164° apart), 1 Na at 2.56 Å, 2 Sr at 2.57 and 2.94 Å and 1 Cm at 2.94 Å", "O4": "2 Ti at 1.96 Å (159° apart), 1 Cm at 2.45 Å, 2 Sr at 2.57 and 3.06 Å and 1 Na at 2.96 Å"}, "shortest_distances_of_other_pairs_Å": {"Na–Ti": 3.34, "Cm–Ti": 3.34, "Sr–Ti": 3.37, "Ti–Ti": 3.85, "Na–Cm": 3.85, "Sr–Sr": 3.85, "Na–Sr": 3.91, "Sr–Cm": 3.91}, "lowest_mixture_of_other_formulas": [{"formula": "SrTiO3", "space_group": "I4/mcm", "share_of_atoms": 0.5, "formation_energy_eV_per_atom": -3.454, "structure_is_from": "the Materials Project"}, {"formula": "NaCmTi2O6", "space_group": "Pmn2_1", "share_of_atoms": 0.5, "formation_energy_eV_per_atom": -3.246, "structure_is_by_analogy": true}], "energy_above_that_mixture_meV_per_atom": 16}, "structure": {"cell": {"a": 5.45, "c": 7.822}, "sites": [["Na", "1a", 0, 0, 0], ["Sr", "1b", 0.5, 0.5, 0.5], ["Sr", "1c", 0, 0, 0.5], ["Cm", "1d", 0.5, 0.5, 0], ["Ti", "4m", 0, 0.5, 0.2463], ["O", "2e", 0.5, 0, 0], ["O", "2f", 0.5, 0, 0.5], ["O", "4n", 0.215, 0.215, 0.2492], ["O", "4n", 0.2964, 0.2964, 0.7598]], "relaxed_in": "r²SCAN", "before_relaxation": {"source": "a guess, made by putting other elements into another crystal's structure, with its cell estimated from like compounds, by learned potentials and a fit to DFT's volumes", "space_group": "P-42m", "cell": {"a": 5.469, "c": 7.802}, "sites": [["Na", "1a", 0, 0, 0], ["Sr", "1b", 0.5, 0.5, 0.5], ["Sr", "1c", 0, 0, 0.5], ["Cm", "1d", 0.5, 0.5, 0], ["Ti", "4m", 0, 0.5, 0.2462], ["O", "2e", 0.5, 0, 0], ["O", "2f", 0.5, 0, 0.5], ["O", "4n", 0.2212, 0.2212, 0.2489], ["O", "4n", 0.2905, 0.2905, 0.7607]]}}, "notes_on_the_results": {"notes": ["The lowest orders that were compared lie within 1 meV per magnetic atom of each other, so in this method the crystal would order only below about 10 K, if at all, unless other pairs of spins couple more strongly.", "Through its 12 O, Na shares faces with 2 Sr, 4 Cm and 8 Ti, and corners with 4 Na and 8 Sr. Through its 12 O, Sr1 shares faces with 4 Sr, 2 Cm and 8 Ti, and corners with 8 Na and 4 Sr. Through its 12 O, Sr2 shares faces with 2 Na, 4 Sr and 8 Ti, and corners with 4 Sr and 8 Cm. Through its 12 O, Cm shares faces with 4 Na, 2 Sr and 8 Ti, and corners with 8 Sr and 4 Cm. Through its 6 O, Ti shares faces with 2 Na, 4 Sr and 2 Cm, and corners with 6 Ti (Ti–O–Ti 159 to 180°).", "The formation energy is relative to bcc Na, fcc Sr (ferromagnetic in r²SCAN, unlike the real metal; the moments lower that metal by about 8 meV per Sr atom), antiferromagnetic distorted double hcp Cm, ω-Ti (lower in r²SCAN than its usual form) and O₂ molecules.", "The relaxed crystal is itself among the listed phases, one built by analogy with a form of NaSr₂NdTi₄O₁₂.", "The magnetic order is undecided, since the lowest states are too close to rank with confidence.", "The gap depends on the order: in r²SCAN and on the same k-points, another state, with opposed spins and no net moment, has a gap that is 0.15 eV wider.", "The band gap runs from the top of the valence bands at Γ in the majority spin to the bottom of the conduction bands at M in the other. The least direct gap within one spin lies at M."]}, "run_times": {"relaxation_and_ground_state": ["r²SCAN single point, 8 runs (spin-polarised): from 47 s (20 atoms, 36 k-points, light settings) to 68 s (20 atoms, 36 k-points) on 4 vCPUs (Intel Xeon), summing to 7.6 min.", "r²SCAN single point, 5 runs (spin-polarised): from 22 s (40 atoms, 32 k-points, light settings) to 79 s (40 atoms, 96 k-points) on 16 vCPUs (Intel Xeon), summing to 4.1 min.", "r²SCAN relaxation (20 atoms, 36 k-points, spin-polarised, 6 steps): 50 s on 16 vCPUs (Intel Xeon).", "r²SCAN single point with band energies, 3 runs (20 atoms, 192 k-points, spin-polarised): from 70 s (bands at 45 k-points) to 87 s (bands at 7 k-points) on 16 vCPUs (Intel Xeon), summing to 4.0 min.", "r²SCAN single point with band energies (20 atoms, 36 k-points, bands at 11 k-points, spin-polarised): 2.3 min on 4 vCPUs (Intel Xeon).", "r²SCAN+SOC single point with band energies, 2 runs (20 atoms, 36 k-points): 2.0 min (bands at 11 k-points) and 8.5 min (with a search for the band edges over many further k-points) on 16 vCPUs (Intel Xeon).", "Together these used 5.8 vCPU-hours."]}}